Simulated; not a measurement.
{"formula": "MnPd6In", "space_group": "P4/mmm", "property": "relaxed structure and formation energy", "method": {"name": "r²SCAN", "program": "dft", "known_error": "On magnetic metals in our tests, it missed measured formation enthalpies by 0.08 eV per atom and volumes by 2% on average. Its competing phases and elements may have used any of our builds. Put on one zero, their energies agreed within 0.13 meV per atom in nine of ten, but about one magnetic run in fifty ended in another state."}, "notes": ["A learned potential took the relaxation's first steps, and DFT finished it. No distortion of lower symmetry was looked for, except any that an order of spins or orbitals brings, so the crystal may be unstable against one.", "The hull is built from a list of measured and predicted phases of these elements, in the same method. Most of those were relaxed by a learned potential and then loosely by DFT, which in a few left the potential's cell as it was.", "In our tests the cohesive energies of 22 transition metals missed by 0.4 eV per atom on average, and a compound carries its elements' errors in proportion.", "The states at the Fermi level are averaged over about 0.1 eV.", "A label such as Pd1 counts that element's sites, in the structure's order.", "The formation energy is relative to antiferromagnetic δ-Mn (lower in r²SCAN than its usual form), fcc Pd (ferromagnetic in r²SCAN, unlike the real metal; the moments lower that metal by about 10 meV per Pd atom) and tetragonal In.", "r²SCAN can give a metal moments that are too large, or that the real one lacks, and can choose the wrong order."], "values": {"formation_energy_eV_per_atom": -0.413, "energy_above_hull_meV_per_atom": 20, "cohesive_energy_eV_per_atom": 4.19, "band_gap_eV": 0.0, "states_at_fermi_level_per_eV_per_atom": 0.79, "unenhanced_sommerfeld_coefficient_mJ_per_K2_per_mol_of_atoms": 1.85, "density_g_per_cm3": 10.9, "volume_Å3_per_atom": 15.39, "magnetic_order": "ferromagnetic", "kind_of_order_is_decided_in_this_method": true, "net_moment_μB_per_formula_unit": 4.63, "dimensions_of_bonding": 3, "is_polar": false, "nearest_neighbours_Å": {"Mn–Pd": 2.75, "Pd–Pd": 2.75, "Pd–In": 2.79}, "neighbours": {"Mn": "12 Pd (8 at 2.75 and 4 at 2.79 Å) [cuboctahedron]", "Pd1": "8 Pd at 2.75 Å and 4 Mn at 2.79 Å [cuboctahedron]", "Pd2": "4 In at 2.79 Å and 8 Pd at 2.83 Å [cuboctahedron]", "Pd3": "2 Mn at 2.75 Å, 8 Pd (2 at 2.75, 4 at 2.79 and 2 at 2.83 Å) and 2 In at 2.83 Å [cuboctahedron]", "In": "12 Pd (4 at 2.79 and 8 at 2.83 Å) [cuboctahedron]"}, "shortest_distances_of_other_pairs_Å": {"Mn–In": 3.95, "Mn–Mn": 3.95, "In–In": 3.95}, "lowest_mixture_of_other_formulas": [{"formula": "Pd3In", "space_group": "I4/mmm", "share_of_atoms": 0.5, "formation_energy_eV_per_atom": -0.503, "structure_is_from": "the Materials Project"}, {"formula": "MnPd3", "space_group": "I4/mmm", "share_of_atoms": 0.5, "formation_energy_eV_per_atom": -0.364, "structure_is_from": "the Materials Project"}], "energy_above_that_mixture_meV_per_atom": 20}, "structure": {"cell": {"a": 3.95, "c": 7.89}, "sites": [["Mn", "1a", 0, 0, 0], ["Pd", "1c", 0.5, 0.5, 0], ["Pd", "1d", 0.5, 0.5, 0.5], ["Pd", "4i", 0, 0.5, 0.2429], ["In", "1b", 0, 0, 0.5]], "relaxed_in": "r²SCAN", "before_relaxation": {"source": "a calculated one, made by putting other elements into a structure from the Materials Project or the Crystallography Open Database and relaxing it with the learned potential PET-OMat", "space_group": "P4/mmm", "cell": {"a": 3.98, "c": 7.945}, "sites": [["Mn", "1a", 0, 0, 0], ["Pd", "1c", 0.5, 0.5, 0], ["Pd", "1d", 0.5, 0.5, 0.5], ["Pd", "4i", 0, 0.5, 0.2409], ["In", "1b", 0, 0, 0.5]]}}, "notes_on_the_results": {"notes": ["Another structure of this formula, one from OQMD in space group I4mm, lies 8 meV per atom below the crystal. That structure has a formation energy of −0.422 eV per atom and 15.4 Å³ per atom, and is listed with 8 atoms in its primitive cell. On its own mesh of k-points, that structure's gap is zero in r²SCAN."]}, "run_times": {"relaxation_and_ground_state": ["r²SCAN single point, 7 runs (spin-polarised): from 4 s (8 atoms, 64 k-points) to 95 s (32 atoms, 98 k-points, light settings) on 4 vCPUs, summing to 4.1 min.", "r²SCAN single point, 3 runs (spin-polarised): from 11 s (16 atoms, 192 k-points, light settings) to 58 s (32 atoms, 196 k-points) on 16 vCPUs, summing to 91 s.", "r²SCAN relaxation, 2 runs (spin-polarised): 24 s (8 atoms, 294 k-points, 6 steps) and 31 s (16 atoms, 196 k-points, 4 steps) on 4 vCPUs.", "r²SCAN relaxation (16 atoms, 392 k-points, spin-polarised, 4 steps): 4 s on one H100 GPU.", "r²SCAN single point, 4 runs (spin-polarised, light settings): from 13 s (8 atoms, 294 k-points) to 18 s (16 atoms, 150 k-points) on 4 vCPUs, summing to 59 s.", "r²SCAN single point (16 atoms, 150 k-points, spin-polarised, light settings): 17 s on 16 vCPUs (Intel Xeon).", "r²SCAN single point with band energies (8 atoms, 784 k-points, bands at 186 k-points, spin-polarised): 16 s on 16 vCPUs (AMD EPYC).", "Together these used 57 vCPU-minutes and 4 s of an H100."]}}